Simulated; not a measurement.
{"formula": "Ti2VAu", "space_group": "Ama2", "property": "plasma frequency and Fermi velocity", "method": {"name": "r²SCAN", "program": "The DFT code and BoltzTraP2 26.3.1", "known_error": "In our tests on 28 metals, its plasma frequencies missed the measured ones by 13% in the median and were mostly too high, most of all in the magnets Fe and FeSn, at 1.7 and 2.6 times the measured."}, "notes": ["BoltzTraP2 interpolated the bands from 350 irreducible k-points. The sums over the Fermi surface are at 300 K, without spin–orbit coupling. The plasma frequency is Drude's, unscreened. All electrons are taken to have one mean free path λ, which isn't calculated. Correlations that make electrons heavier are left out.", "These are the figures of the magnetic order that is given, and can change much with that order.", "The remaining notes are on the crystal's structure and ground state.", "r²SCAN can give a metal moments that are too large, or that the real one lacks, and can choose the wrong order."], "structure": {"cell": {"a": 5.013, "b": 7.155, "c": 7.099}, "sites": [["Ti", "4a", 0, 0, 0], ["Ti", "4b", 0.25, 0.1277, 0.3902], ["V", "4b", 0.25, 0.3786, 0.1399], ["Au", "4b", 0.25, 0.2581, 0.7598]], "relaxed_in": "r²SCAN", "starting_structure": "a calculated one from the Open Quantum Materials Database"}, "values": {"plasma_frequency_eV": 2.19, "rms_fermi_velocity_1e5_m_per_s": 2.19, "resistivity_times_mean_free_path_1e-16_ohm_m2": 24.1, "lowest_plasma_frequency_eV": 1.55, "highest_plasma_frequency_eV": 2.86, "resistivity_times_mean_free_path_along_best_axis_1e-16_ohm_m2": 14.7, "resistivity_times_mean_free_path_along_worst_axis_1e-16_ohm_m2": 41.8}, "ground_state": {"method": "r²SCAN", "program": "dft", "energy_above_hull_meV_per_atom": 0, "magnetic_order": "antiferromagnetic"}, "notes_on_the_results": {"notes": ["The plasma frequency is 2.86 eV along a, 1.93 along c and 1.55 along b, with a root mean square of 2.19. On their own k-mesh, these sums have 0.61 states per eV and atom at the Fermi level.", "The resistivity times λ is 14.7 × 10⁻¹⁶ Ω m² along a, 30.6 along c and 41.8 along b, with a harmonic mean of 24.1."]}, "run_times": {"this_property": ["r²SCAN single point with band energies, 5 runs (16 atoms, 350 k-points, spin-polarised): from 55 s (bands at 60 k-points) to 2.5 min (bands at 320 k-points) on 16 vCPUs (AMD EPYC), summing to 8.8 min.", "BoltzTraP2, band interpolation and Boltzmann transport, 3 runs (16 atoms): from 4 s (18 bands, 60 irreducible k-points) to 5 s (20 bands, 350 irreducible k-points) on 4 vCPUs (AMD EPYC), summing to 13 s.", "Together these used 2.4 vCPU-hours."]}}